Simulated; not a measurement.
{"formula": "CuGa2AsTe2", "space_group": "I-4m2", "property": "band gap", "method": {"name": "HSE06, without phonons or spin–orbit coupling, but for the values that name the coupling", "program": "dft", "known_error": "In our tests on 80 compounds of Cu or Ag, HSE06 missed the measured gap by 0.35 eV on average, and was usually too narrow."}, "notes": ["The change that spin–orbit coupling makes to the gap is from HSE06 made self-consistent with it.", "The remaining notes are on the crystal's structure and ground state.", "The ground state's two gaps alone don't show whether spin–orbit coupling has inverted the bands."], "values": {"band_gap_eV": 0.94, "gap_type": "direct", "valence_top_at": "Γ", "conduction_bottom_at": "Γ", "least_direct_gap_eV": 0.94, "band_gap_with_spin_orbit_eV": 0.75, "least_direct_gap_with_spin_orbit_eV": 0.75}, "structure": {"cell": {"a": 4.14, "c": 17.763}, "sites": [["Cu", "2a", 0, 0, 0], ["Ga", "4e", 0, 0, 0.3266], ["As", "2c", 0, 0.5, 0.25], ["Te", "4f", 0, 0.5, 0.582]], "relaxed_in": "r²SCAN+rVV10", "starting_structure": "a calculated one, made by putting other elements into a structure from the Materials Project or the Crystallography Open Database and relaxing it with the learned potential PET-OMat"}, "ground_state": {"method": "r²SCAN+rVV10", "program": "dft", "energy_above_hull_meV_per_atom": 17, "band_gap_eV": 0.4, "band_gap_with_spin_orbit_eV": 0.26, "magnetic_order": "none"}, "run_times": {"this_property": ["HSE06 single point with band energies (6 atoms, 147 k-points, bands at 4 k-points): 80 s on 16 vCPUs (Intel Xeon).", "HSE06 single point (6 atoms, 147 k-points): 76 s on 16 vCPUs (Intel Xeon).", "HSE06+SOC single point (6 atoms, 147 k-points): 5.0 min on 16 vCPUs (AMD EPYC).", "HSE06+SOC single point with band energies (6 atoms, 147 k-points, bands at 3 k-points): 7.2 min on 16 vCPUs (Intel Xeon).", "Together these used 4.0 vCPU-hours."]}}